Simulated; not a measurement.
{"formula": "KC2O2N5", "space_group": "P-1", "property": "refractive index and optical absorption", "method": {"name": "r²SCAN by independent particles, moved to HSE06's gap, without excitons, local fields, phonons or spin–orbit coupling", "program": "dft", "known_error": "In our tests on 54 crystals with direct gaps over 1.2 eV, it missed the refractive index measured below the gap by 3% on average, while Abbe numbers were about a quarter too high, and absorption near the edge was often only half the measured."}, "notes": ["Local fields, which are strong in a molecule or a molecular ion, would lower the index most along its bonds, and can halve the birefringence, though they hardly changed a carbonate's.", "The onsets share the error of HSE06's gap. In our tests on 150 semiconductors to which it gave 1 to 4 eV, HSE06 missed the measured gap by 0.3 eV on average, and was up to about 1 eV too narrow in ionic ones.", "Coordinates of k are in the reciprocal axes of the conventional cell.", "The remaining notes are on the crystal's structure and ground state.", "The gap in r²SCAN is typically 20 to 30% too narrow, by our tests."], "caution": "Some of these results are doubtful; see the notes after them.", "values": {"refractive_index_at_long_wavelengths": 1.79, "electronic_permittivity": 3.22, "refractive_index_at_589_nm": 1.85, "refractive_index_at_589_nm_by_polarisation": {"at 31° from a": 1.56, "at 40° from c": 1.96, "at 52° from b": 2.01}, "birefringence_at_long_wavelengths": 0.395, "birefringence_at_589_nm": 0.444, "abbe_number": 17, "onset_of_direct_absorption_at_1_per_μm_eV": 3.5, "onset_above_band_gap_eV": 0.07, "onset_of_direct_absorption_at_10_per_μm_eV": 4.41, "direct_absorption_at_589_nm_per_μm": 0, "efficiency_of_an_ideal_solar_cell_0.5_μm_thick_by_direct_absorption_percent": 1.2}, "structure": {"cell": {"a": 7.216, "b": 7.275, "c": 11.569, "alpha": 89.17, "beta": 73.1, "gamma": 64.59}, "sites": [["K", "2i", 0.0435, 0.4443, 0.1857], ["K", "2i", 0.348, 0.3284, 0.4481], ["C", "2i", 0.1064, 0.9255, 0.2928], ["C", "2i", 0.2996, 0.9335, 0.9945], ["C", "2i", 0.312, 0.804, 0.2023], ["C", "2i", 0.397, 0.7967, 0.0732], ["O", "2i", 0.0353, 0.652, 0.3791], ["O", "2i", 0.3553, 0.4517, 0.8746], ["O", "2i", 0.4448, 0.2359, 0.2005], ["O", "2i", 0.5061, 0.4008, 0.6687], ["N", "2i", 0.0056, 0.8708, 0.684], ["N", "2i", 0.0076, 0.1579, 0.6288], ["N", "2i", 0.0956, 0.1906, 0.9276], ["N", "2i", 0.12, 0.1104, 0.029], ["N", "2i", 0.1844, 0.8328, 0.5929], ["N", "2i", 0.1893, 1.0039, 0.5578], ["N", "2i", 0.2523, 0.0726, 0.8306], ["N", "2i", 0.3838, 0.909, 0.8706], ["N", "2i", 0.4073, 0.3553, 0.9697], ["N", "2i", 0.4684, 0.6554, 0.2351]], "relaxed_in": "r²SCAN", "starting_structure": "a measured one from the Crystallography Open Database"}, "ground_state": {"method": "r²SCAN", "program": "dft", "energy_above_hull_meV_per_atom": 669, "magnetic_order": "none"}, "notes_on_the_results": {"notes": ["Every transition is moved up by 0.87 eV, which makes the least direct gap 3.50 eV, as in HSE06. The band gap in HSE06 is 3.43 eV, and without phonons nothing is absorbed between the two.", "The transition across r²SCAN's least direct gap, at the zone-boundary point k = (0, 0, 0.5), is forbidden or nearly so: its Kane energy 2|p|²/m is under 0.01 eV. The first transition at that point whose mean Kane energy is 1 eV or more lies 1.09 eV higher.", "Some polarisation reaches 1 per μm at 3.50 eV, but from 3.94 to 4.10 eV none does, and only at 4.53 eV do they all. The first polarisation lies at 12° from c and the last at 9° from b, 89° apart. In between, the strongest absorption falls back to 0.00 per μm, at 4.02 eV.", "Up to 10 eV, the mean ε₂, smoothed, has 7 peaks, of which the lowest in energy and the most prominent are 0.80 at 3.7 eV, 3.7 at 4.7 eV, 5.1 at 5.6 eV and 2.8 at 6.2 eV.", "A weaker band lies below the main absorption, and the onset at 1 per μm may be either's."]}, "run_times": {"this_property": ["HSE06 single point with band energies (40 atoms, 24 k-points, bands at 4 k-points): 34 s on 32 vCPUs (AMD EPYC).", "r²SCAN single point with independent-particle optics, 2 runs (40 atoms, 32 k-points): 24 s (1 k-point for the optics, 61 empty bands) and 6.8 min (114 empty bands) on 16 vCPUs (AMD EPYC).", "Together these used 2.2 vCPU-hours."]}}